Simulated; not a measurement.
{"step": "Ti(CH3)2Cp2* → Ti(CH3)Cp2* + CH3*", "abbreviations": {"Cp": "cyclopentadienyl, C5H5"}, "face": "TiN(100)", "about": "Part of a network of reactions for the thermal atomic layer deposition of TiN on itself. The slab was cut from the crystal at rev-vdW-DF2's lattice (a = 4.230 Å), and is 6.4 Å thick, with its lowest 50% of atoms held and N and Ti outermost. In rev-vdW-DF2 it had the lowest surface energy of 6 endings with the film's own formula, of 6 low-index faces that aren't polar, each in its smallest cell. In rev-vdW-DF2's tests of this slab with Cl, CO and an adatom, a finer k-mesh than the energies' moved an energy of adsorption by up to 0.03 eV (1.4%), a wider cell (where the site was the same) by 0.010 eV (0.5%), and more held layers by 0.12 eV (6.2%), where the percentages are of those energies' mean size. Its low work function can bring the program's warning of density in the vacuum, but 7.5 Å more vacuum moved the energies of NH₃, NH₂ and Br by under 0.001 eV (0.1% of their binding). Vibrations are taken on a rigid slab, so by the reduced mass the stretch of a bond to one of its N, other than H's, can be a quarter or more too low.", "method": "Plane-wave PAW DFT in our DFT code. rev-vdW-DF2 made the structures and vibrations, from starts that learned potentials proposed, and r²SCAN+rVV10, optB88-vdW and RPBE are single points on those structures. optB88-vdW is close kin to rev-vdW-DF2, so their agreement shows little, and RPBE has no dispersion, so it binds large fragments too weakly. A star marks what is adsorbed. Each fragment is alone in its cell on a clean face, where a film that grows is crowded and rough. Energies are electronic, with no zero-point energy unless they say so. The slab is Ti60N60, with its lowest 60 atoms held, in a cell of 1.34 nm² by 27.5 Å, with a dipole correction. Its k-mesh is 2×2 shifted for structures and 2×2 shifted for energies, which are extrapolated from a Gaussian smearing of 0.2 eV. Each energy had a search for lower electronic states. rev-vdW-DF2's also tested for a magnet, and the other methods have spin only where it found one. Wavenumbers are with the slab held still, so by the reduced mass the stretch of a bond to one of its atoms is too low, by up to about half where that atom is much the lighter. Reactants and products are each at their lowest found, and apart, from runs that aren't among those timed here. For a metal complex that any cycle doses, a whole silane, H2, O2, O3 and N2O, that is only among the forms in which it lands from the gas. Free molecules and solids were relaxed in rev-vdW-DF2 too, in cells and meshes of their own, and each method has one cutoff for them and the slab. Atoms count as bonded within 1.22 times the sum of their covalent radii plus 0.1 Å, and hollows of different stacking aren't told apart.", "search": "The learned potential PET-MAD began 36 scans and 80 guesses with the bonds half made, and refined the lowest, which it also tried at 24 other places. Another learned potential climbed from 32 copies of the lowest tops. DFT tried 4 of the lowest paths, and a lower one may exist. Moves between sites and conformers are taken to be faster than the step. One calculator jumped between all these structures, which is the likely cause of any warning on its trajectory's energy.", "known_errors": ["Against 15 barriers of small molecules on Ru, Rh, Ir and NiAl, derived from measurements (three are those of functionals that match molecular beams, one of them RPBE), the mean absolute error was 0.41 eV (46% of the mean size) in rev-vdW-DF2, 0.50 (55%) in r²SCAN+rVV10, 0.35 (39%) in optB88-vdW and 0.16 (18%) in RPBE. On average rev-vdW-DF2 put the 7 from the gas 0.56 eV (77%) too low, the 5 splittings on the surface 0.29 eV (31%) too low and the 3 recombinations 0.28 eV (22%) too high. In rev-vdW-DF2, 29 differences between them of over 0.2 eV (0.87 on average) were 58% off, and 86% had the right sign. So rev-vdW-DF2 missed our pass mark (0.2 eV and 25%, with differences under 50% off and 85% right in sign). RPBE met it. Trends between faces are barely tested. No measured case had a halogen, a precursor or a large ligand, or was on Mo or a silicide.", "In all 26 whole reactions that were checked against tabulated enthalpies (of metal halides, carbonyls and RuO₄), all four methods put the way from the gaseous precursor to the film too far uphill, by a mean 1.6 to 1.9 eV a molecule (47% to 57% of the mean size). Their spread doesn't show this error, and how it's shared among the steps is unknown.", "A random 162 steps were searched again on PET-MAD alone, about three times as hard and from another seed. In rev-vdW-DF2 its top was over 0.1 eV lower (about 14% of a typical barrier) in 24, and that much higher in 11. Only 10 of the lower ones were converged saddles that lead to the products, and those were at most 0.5 eV lower.", "As a test of the program alone, VASP made r²SCAN+rVV10 single points on the same structures for 1099 steps of smaller fragments without spin. Its barriers differed from our DFT code's by a mean 0.004 eV (0.6% of their mean size), and by at most 0.03."], "outcome": "The top is a saddle that was converged on DFT's forces, with a negative curvature along its mode. DFT relaxations from its two sides gave the structures before and after it. Those could stop at 0.05 eV/Å, so either may be a shelf and no true minimum.", "top_above_the_reactants_eV": {"rev-vdW-DF2": 0.47, "r²SCAN+rVV10": 0.21, "optB88-vdW": 0.4, "RPBE": 0.28, "range": "0.26 eV, 76% of their mean size (0.26 eV without RPBE)"}, "top_above_the_free_molecule_eV": {"rev-vdW-DF2": -0.41, "r²SCAN+rVV10": -0.86, "optB88-vdW": -0.65, "RPBE": 0.57, "range": "1.43 eV, 230% of their mean size (0.45 eV without RPBE)", "signs": "differ, but only by RPBE's"}, "reaction_energy_eV": {"rev-vdW-DF2": -0.43, "r²SCAN+rVV10": -0.63, "optB88-vdW": -0.47, "RPBE": 0.65, "range": "1.28 eV, 235% of their mean size (0.20 eV without RPBE)", "signs": "differ, but only by RPBE's"}, "rates": {"about": "By transition-state theory, at kT/h over the highest in free energy of the top and the two sides, with no tunnelling, diffusion or count of equivalent paths. Where two fragments meet, a constant is per site, and is to be multiplied by both coverages. The adsorbate's atoms vibrate harmonically on a rigid slab, with imaginary modes and those under 50 cm⁻¹ raised to that, which understates the entropy of what is loosely bound.", "°C": [200, 300, 400], "forward": {"rev-vdW-DF2_zero_point_change_to_the_top_eV": -0.06, "rev-vdW-DF2_prefactor_over_the_top_at_300_°C_per_s": "5.0e+12", "log10_rate_constant_per_s": {"rev-vdW-DF2": [8.4, 9.2, 9.7], "r²SCAN+rVV10": [11.1, 11.4, 11.6], "optB88-vdW": [9.1, 9.7, 10.2], "RPBE": [7.2, 8.3, 9.1], "range": [3.9, 3.1, 2.5], "range_without_RPBE": [2.7, 2.2, 1.9]}}, "backward": {"rev-vdW-DF2_zero_point_change_to_the_top_eV": 0.08, "rev-vdW-DF2_prefactor_over_the_top_at_300_°C_per_s": "1.2e+13", "log10_rate_constant_per_s": {"rev-vdW-DF2": [2.7, 4.5, 5.8], "r²SCAN+rVV10": [3.3, 5.0, 6.2], "optB88-vdW": [2.9, 4.7, 5.9], "RPBE": [13.0, 13.1, 13.1], "range": [10.3, 8.6, 7.3], "range_without_RPBE": [0.6, 0.5, 0.4]}}, "from_the_gas": {"about": "Of an ideal gas that is trapped at every collision, and then either leaves or takes this step, on 15 sites a nm².", "collisions_per_site_and_s_at_10_Pa": [5600.0, 5100.0, 4700.0], "log10_chance_per_collision": {"rev-vdW-DF2": [-0.4, -0.9, -1.3], "r²SCAN+rVV10": [0.0, 0.0, 0.0], "optB88-vdW": [0.0, 0.0, -0.1], "RPBE": [-13.8, -12.0, -10.7], "range": [13.8, 12.0, 10.7], "range_without_RPBE": [0.4, 0.9, 1.3]}}}, "in_rev-vdW-DF2": {"apart": {"Ti(CH3)2Cp2*": "no bond to the slab", "Ti(CH3)Cp2*": "Ti to 1 N and 4 Ti; C to 1 Ti (×2); H to 1 Ti", "CH3*": "C to 1 Ti"}, "along_the_path": {"before": {"eV_against_the_top_on_the_structures_mesh": -0.11, "parting_Ti1–C2_Å": 2.61, "bonded": "C to 1 Ti"}, "top": {"eV_against_the_top_on_the_structures_mesh": 0.0, "parting_Ti1–C2_Å": 3.49, "bonded": "C to 1 Ti"}, "after": {"eV_against_the_top_on_the_structures_mesh": -0.04, "parting_Ti1–C2_Å": 4.11, "bonded": "C to 1 Ti"}}, "at_the_top": {"bonds_to_the_slab_Å": {"C2–Ti(s)": [2.21]}, "own_bonds_Å": {"Ti1–C6": 2.22, "Ti1–C10": 2.38, "Ti1–C12": 2.4, "C10–C12": 1.42, "Ti1–C14": 2.37, "C12–C14": 1.42, "Ti1–C16": 2.34, "C14–C16": 1.42, "Ti1–C18": 2.34, "C10–C18": 1.42, "C16–C18": 1.42, "Ti1–C20": 2.38, "Ti1–C22": 2.36, "C20–C22": 1.42, "Ti1–C24": 2.34, "C22–C24": 1.42, "Ti1–C26": 2.35, "C24–C26": 1.42, "Ti1–C28": 2.39, "C20–C28": 1.41, "C26–C28": 1.42}, "bader_charge_e": -0.56, "bader_charges_e": {"Ti1": 1.54, "C2": -0.38, "C6": -0.45, "C10": -0.13, "C12": -0.15, "C14": -0.15, "C16": -0.14, "C18": -0.16, "C20": -0.15, "C22": -0.14, "C24": -0.15, "C26": -0.14, "C28": -0.11}, "work_function_eV": {"clean": 3.18, "with_it": 3.1}, "d_band_centre_of_the_bonded_atoms_when_clean_eV": 0.79, "moment_of_the_cell_μB": 0.97, "largest_move_of_a_slab_atom_Å": 0.24, "wavenumbers_cm-1": "59i 36 47 54 61 63 67 67 126 159 165 174 185 191 237 250 279 283 324 343 392 413 452 545 552 591 596 598 601 606 716 761 767 774 783 793 806 828 831 831 833 868 872 882 895 997 1001 1004 1013 1014 1038 1053 1055 1058 1060 1122 1125 1250 1252 1347 1350 1356 1358 1361 1367 1379 1409 1421 1423 1429 1432 2812 2853 2936 2981 2993 3042 3087 3119 3120 3130 3134 3139 3143 3151 3154 3158", "structure_Å": "Ti1 0.00 0.00 4.43; C2 0.84 2.63 2.30; H3 0.25 3.47 2.69; H4 0.34 1.68 2.61; H5 1.84 2.65 2.78; C6 -1.16 -0.74 2.69; H7 -0.50 -0.30 1.91; H8 -1.16 -1.84 2.63; H9 -2.17 -0.34 2.61; C10 1.48 -1.61 3.49; H11 1.19 -2.16 2.60; C12 2.18 -0.38 3.51; H13 2.51 0.19 2.64; C14 2.33 0.03 4.85; H15 2.81 0.94 5.20; C16 1.73 -0.97 5.67; H17 1.70 -0.96 6.76; C18 1.19 -1.98 4.83; H19 0.68 -2.88 5.16; C20 -1.29 -0.04 6.43; H21 -1.31 -0.93 7.06; C22 -0.37 1.04 6.52; H23 0.44 1.12 7.24; C24 -0.67 1.97 5.50; H25 -0.14 2.90 5.29; C26 -1.79 1.47 4.78; H27 -2.25 1.94 3.91; C28 -2.18 0.24 5.36; H29 -2.99 -0.41 5.02; Ti(s) 0.92 2.64 0.09"}}, "notes": ["Ti(CH3)2Cp2* is taken as it lands from the gas, with no full bond from its Ti to the slab. A form with one may be much lower, and may be the one in which it lands on another face.", "Whatever has over nine atoms other than H is in a wider cell than the rest. Each energy is taken against its own cell's clean slab.", "In RPBE the reactant lies above the free molecule at this structure, so that method's rates here mean little.", "In RPBE the top lies below the reactants or the products, so the barrier is only the rise to the higher of those."], "run_times": ["a search for a fragment's poses with the learned potential PET-MAD (149 atoms): 973 s on 16 vCPUs (AMD EPYC).", "a search for a step's saddles with the learned potential PET-MAD (149 atoms): 4,359 s on 16 vCPUs (Intel Xeon).", "rev-vdW-DF2 search for a saddle and its ends in our DFT code, with the learned potential PET-MAD choosing the steps, 2 runs (149 atoms): 726 to 5,591 s each on 16 vCPUs (AMD EPYC).", "rev-vdW-DF2 relaxation of a slab in our DFT code (120 atoms): 53 s on 16 vCPUs (AMD EPYC).", "rev-vdW-DF2 single point on a slab in our DFT code, with a search for lower electronic states, 3 runs (120 to 149 atoms): 42 to 1,505 s each on 16 vCPUs (AMD EPYC, Intel Xeon).", "r²SCAN+rVV10 single point on a slab in our DFT code, with a search for lower electronic states, 2 runs (120 to 149 atoms): 413 to 630 s each on 16 vCPUs (AMD EPYC, Intel Xeon).", "optB88-vdW single point on a slab in our DFT code, with a search for lower electronic states, 2 runs (120 to 149 atoms): 58 to 302 s each on 16 vCPUs (AMD EPYC).", "RPBE single point on a slab in our DFT code, with a search for lower electronic states, 2 runs (120 to 149 atoms): 42 to 266 s each on 16 vCPUs (AMD EPYC).", "searches for saddles and their ends with a learned potential, and not DFT (149 atoms): 17 s on one shared H100.", "rev-vdW-DF2 force constants of an adsorbate by finite differences in our DFT code, 5 runs (149 atoms): 2,526 to 4,264 s each on 16 vCPUs (AMD EPYC, Intel Xeon)."]}